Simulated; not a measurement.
{"property": "adsorption energy", "adsorbate": "Ru(EtCp)2", "adsorbate_name": "bis(ethylcyclopentadienyl)ruthenium", "adsorbate_formula": "C14H18Ru", "surface": "bare rutile TiO₂(110)", "series": ["Adsorption of compounds of Ru on bare rutile TiO₂(110), changing the ligands", "Adsorption of Ru(EtCp)2 on the bare (110) faces of rutile oxides, changing the metal", "Adsorption of Ru(EtCp)2 on rutile TiO₂(110), changing how the surface is ended"], "definition": "The energy of the slab with one adsorbate, less those of the relaxed clean slab and the free adsorbate, so that a negative one means binding. It has no zero-point, thermal or spin–orbit term.", "method": "Plane-wave PAW DFT, with a dipole correction and Gaussian smearing of 0.01 eV, extrapolated to none. r²SCAN+rVV10 relaxed the slabs at a cutoff of 570 eV with a shifted 2×2 mesh. rev-vdW-DF2, RPBE-D3, HSE06-D3 and ωB97M-V are self-consistent single points on those structures, at 510 eV (570 for ωB97M-V). D3 is the dftd3 library's, with zero damping for RPBE and Becke–Johnson damping for HSE06. The free adsorbate is in a box, at Γ, relaxed from a conformer that the learned potential OrbMol chose. The DFT code's cutoffs are the middle of a smooth edge, and its single points have its search for lower electronic states. The slab's runs have no spin, and that with the adsorbate was tested for a magnetic state.", "slab": "The slab was cut from the bulk crystal, with 3 trilayers, of which the lowest is held. Its back has split water, which stands in for the crystal below. Its cell has 78 O, 12 H and 36 Ti, and one adsorbate on one side, which is 0.87 per nm².", "search": "The learned potential PET-MAD with D3 and another learned potential proposed poses from 240 starts and 48 further moves. DFT took a few steps in 14 trials, and went on to relax 4. The search was for the whole molecule, and didn't look for its reactions, whose products may lie much lower. A further search with PET-MAD, from 80 more starts, let the molecule's ligands slip on its metal, and DFT's trials include its best whole poses. Starts were put in contact, so a barrier may lie between the gas and a structure here.", "known_errors": "Against 25 measured energies of small molecules on bare MgO, TiO₂ and ZnO, r²SCAN+rVV10 passed our check. It missed them by 0.12 eV on average (20% of their mean), always binding too strongly, and changes between like cases by 0.08 eV (23%). The other methods' errors in the energies were 9% in rev-vdW-DF2, 17% in RPBE-D3, 24% in HSE06-D3 and 19% in ωB97M-V. None of those adsorbates had Ru, so this case counts as unchecked. In 76 adsorptions of molecules on silicon and, less often, its oxide and nitride, mostly weak ones, the mean differences from our values corrected to CCSD(T) were 8% (0.05 eV) for r²SCAN+rVV10, 10% for rev-vdW-DF2, 12% for ωB97M-V, 15% for RPBE-D3 and 17% for HSE06-D3. In 70 random cases, two searches that were at least as thorough as this one differed by over 0.05 eV in five (by up to 1.2 eV, or about 50%), and in a sixth only one of them found a minimum with the molecule whole. So a lower structure is missed in a few per cent or more. In 25 cases, 1.3 to 2 times the area moved the energy by 0.02 eV on average (1%), and 0.19 at most. In 27 cases on nine crystalline faces, a slab half as thick again moved it by 0.01 eV on average (1%) and 0.08 at most, but on rutile TiO₂(110) the thickness moved it by up to 0.3 eV (12%).", "notes": ["Binding on this face swings with the number of layers. On the bare slab, split water is bound about 0.1 eV (8%) more strongly than the mean for six and seven layers, and NH₃ within 2% of it. The slab's highest filled level lies in its lower half, about 0.3 eV inside the upper half's gap.", "Relaxed again without the slab, the molecule ended 0.01 eV below its first form in r²SCAN+rVV10, and the energies count from that lower one, which needn't be the lower in the other functionals."], "adsorption_energy_eV": {"r²SCAN+rVV10": -1.21, "rev-vdW-DF2": -0.99, "RPBE-D3": -1.15, "HSE06-D3": -1.43, "ωB97M-V": -1.27}, "agreement": "The 5 functionals agree on the sign. They span 0.44 eV, or 36% of r²SCAN+rVV10's value.", "log10_of_the_desorption_rate_per_s": {"about": "Only an estimate, which takes the binding energy for the barrier. Its prefactor of 1e16 per second is assumed, and could be off by two or three powers of ten. Each 0.1 eV of error in the energy is about another, and r²SCAN+rVV10 mostly binds too strongly, so the true rate is probably higher, and may lie outside the range. A reaction may come first.", "150 °C": {"r²SCAN+rVV10": 2, "range_over_the_functionals": [-1, 4]}, "300 °C": {"r²SCAN+rVV10": 5, "range_over_the_functionals": [3, 7]}}, "in_r²SCAN+rVV10": {"geometry": {"about": "A bond here is a distance within 0.4 Å of the sum of two covalent radii, or 0.3 Å with H.", "binding": "1 of its C is bonded to 1 Ti of the surface.", "bonds_to_the_surface": {"adsorbate C (which had bonds to 2 C, 1 H and 1 Ru) to surface Ti (which had bonds to 5 O)": {"ang": [2.73], "bond_index_ICOBI": [0.09]}}, "height_of_its_lowest_C_over_the_outermost_O_ang": 1.36, "its_most_changed_bonds_free_and_adsorbed_ang": {"Ru–C": [[2.184, 2.169], [2.18, 2.195], [2.177, 2.164], [2.18, 2.191]], "C–C": [[1.433, 1.448], [1.429, 1.441], [1.428, 1.423], [1.433, 1.429]]}, "largest_move_in_the_slab_but_for_H_ang": {"Ti": 0.08}, "shortest_distance_to_its_periodic_images_ang": 3.19}, "parts_of_the_energy_eV": {"straining_the_slab": 0.13, "straining_the_adsorbate": 0.1, "between_its_periodic_images_without_the_slab": -0.03, "joining_the_two_in_those_shapes": -1.41}, "rVV10's_term_within_the_whole_eV": -0.76, "bader_charges_e": {"net_on_the_adsorbate's_atoms": 0.1, "at_its_closest_bonds_before_and_after": {"adsorbate C (which had bonds to 2 C, 1 H and 1 Ru)": [-0.12, -0.27], "surface Ti (which had bonds to 5 O)": [2.33, 2.33]}}, "dipole_of_the_free_adsorbate_debye": 0.45, "shift_of_the_vacuum_level_on_adsorption_eV": -0.8, "other_relaxed_structures": [{"binding": "1 of its C is bonded to 1 Ti of the surface.", "closest_bonds": ["adsorbate C (which had bonds to 2 C, 1 H and 1 Ru) to surface Ti (which had bonds to 5 O), 2.64 Å"], "energy_from_the_same_zero_eV": -1.12}, {"binding": "Its C is near enough to the surface's Ti for a long or partial bond.", "closest_bonds": ["adsorbate C (which had bonds to 2 C, 1 H and 1 Ru) to surface Ti (which had bonds to 5 O), 2.96 Å"], "energy_from_the_same_zero_eV": -1.1}], "structure": {"about": "In Å, from the slab's nearest atom, with z along the outward normal.", "cell_ang": [[10.972, 0.0, 0.0], [3.312, 10.46, 0.0], [0.0, 0.0, 34.0]], "adsorbate": ["Ru 1.74 -2.39 3.54", "C 1.93 -0.69 4.90", "C 0.59 -0.72 4.38", "C -0.10 0.35 3.60", "C 0.85 1.34 2.93", "C 0.01 -1.96 4.79", "C 0.97 -2.69 5.55", "C 2.16 -1.90 5.61", "H 2.64 0.11 4.76", "H -0.74 -0.12 2.84", "H -0.77 0.89 4.27", "H 1.41 1.92 3.66", "H 0.30 2.04 2.30", "H 1.56 0.82 2.28", "H -1.00 -2.28 4.56", "H 0.83 -3.66 6.00", "H 3.08 -2.17 6.12", "C 2.31 -4.26 2.55", "C 1.21 -3.65 1.86", "C -0.12 -4.26 1.59", "C -0.67 -5.14 2.71", "C 1.68 -2.37 1.36", "C 3.03 -2.19 1.81", "C 3.42 -3.36 2.52", "H 2.31 -5.24 3.00", "H -0.84 -3.47 1.34", "H -0.01 -4.94 0.73", "H -0.76 -4.57 3.63", "H -0.01 -5.99 2.89", "H -1.65 -5.54 2.44", "H 1.04 -1.60 0.95", "H 3.65 -1.32 1.64", "H 4.40 -3.55 2.94"], "nearest_atoms_of_the_slab": ["O 0.00 0.00 0.00", "Ti -0.48 -4.34 -1.41", "O 1.45 -4.47 -1.17", "O -0.95 -6.22 -1.14", "O -0.02 -2.49 -1.15", "O 1.43 -6.94 0.02", "O 2.38 1.75 0.01", "O 2.40 -0.73 -1.13", "Ti 1.92 -2.62 -1.35", "O -2.37 -1.74 0.01", "O -2.39 -4.25 -1.09", "O 3.82 -5.22 0.00", "Ti -1.21 -0.86 -1.07", "O 3.84 -2.72 -1.15", "Ti 4.29 -0.86 -1.44", "Ti 1.19 0.89 -1.07", "Ti 2.64 -6.10 -1.06", "Ti 0.26 -7.83 -1.06", "O 6.20 -3.47 0.02", "O -0.01 2.51 -1.10", "Ti -3.58 -2.60 -1.05", "O 4.77 0.99 -1.09", "Ti -2.85 -6.10 -1.44", "O 6.21 -0.97 -1.10"]}}, "orbital_levels_from_the_vacuum_eV": {"about": "A thin slab's edges differ from a thick crystal's, and may be those of either face. An empty level within 1.2 eV of the vacuum is left out.", "r²SCAN+rVV10": {"clean_slab_over_the_whole_zone": {"highest_filled": -7.53, "lowest_empty": -5.3}, "free_adsorbate": {"highest_filled": -4.72}, "clean_slab_on_the_mesh": {"highest_filled": -7.59, "lowest_empty": -5.22}, "with_the_adsorbate_on_the_mesh": {"highest_filled": -4.99, "lowest_empty": -4.42, "shares_of_those_on_the_adsorbate": [0.99, 0.0]}}, "HSE06": {"clean_slab_over_the_whole_zone": {"highest_filled": -8.26, "lowest_empty": -4.88}, "free_adsorbate": {"highest_filled": -5.5}, "clean_slab_on_the_mesh": {"highest_filled": -8.33, "lowest_empty": -4.82}, "with_the_adsorbate_on_the_mesh": {"highest_filled": -5.76, "lowest_empty": -4.1, "shares_of_those_on_the_adsorbate": [0.99, 0.0]}}}, "runs_below": "They are those on the slab with its adsorbate, and any that ran out of memory. The references' had like inputs, and are left out with their warnings. The first steps were stopped after six on purpose, which the DFT code can call a failure.", "run_times": ["run in the DFT code that needed more memory, 3 runs: 72 to 624 s each on 8 vCPUs (AMD EPYC, Intel Xeon).", "relaxations with a learned potential, and not DFT (159 atoms): 49 s on one shared H100.", "search for poses with the learned potential PET-MAD-S 1.6.0 and D3, 2 runs (159 atoms): 2,061 to 2,374 s each on 16 vCPUs (AMD EPYC).", "r²SCAN+rVV10 first steps from several poses in the DFT code, 4 runs (159 atoms): 721 to 1,556 s each on 8 vCPUs (AMD EPYC).", "r²SCAN+rVV10 relaxation, 5 runs (159 atoms): 664 to 1,991 s each on 8 vCPUs (AMD EPYC, Intel Xeon).", "r²SCAN+rVV10 single point, 3 runs (159 atoms): 790 to 3,919 s each on 16 vCPUs (AMD EPYC, Intel Xeon).", "rev-vdW-DF2 and RPBE single points (159 atoms): 149 s on 8 vCPUs (AMD EPYC).", "HSE06 single point (159 atoms): 1,633 s on 16 vCPUs (AMD EPYC).", "run in the DFT code that needed more memory: 2,392 s on 16 vCPUs (AMD EPYC).", "ωB97M-V single point (159 atoms): 2,583 s on 32 vCPUs (AMD EPYC)."]}